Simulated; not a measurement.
{"formula": "La4Al2O9", "space_group": "P2_1/c", "property": "point defect", "of": {"defect": "Mg on Al's site", "site": ["Al", "4e", 0.1503, 0.1937, 0.6229]}, "method": {"name": "HSE06 supercell at one k-point, with the atoms held where r²SCAN left them after a search in PBEsol, and corrected for its size", "program": "VASP 6.6.1, with our DFT code for the band gap and the permittivities, and pydefect 0.10.1 for the correction", "known_error": "Only two deep acceptors' levels were checked, which were 0.06 and 0.13 eV deeper than measured; it binds localised holes less deeply than our study in r²SCAN, by up to 2 eV in the widest gaps."}, "notes": ["Charges from +1 to −1 were calculated, in a supercell of 120 atoms whose images lie 11.5 Å apart. There, at one mean-value k-point, away from Γ, VASP relaxed eleven defect structures with PBEsol, and then, with r²SCAN, the best at each charge that the defect held. A relaxation stops, often at its first step in the second functional, once it is predicted to gain under 4 meV more in the first or 8 meV in the second, and that gain is counted. One that runs out of steps may have up to 50 meV left. The size correction (after Kumagai and Oba) uses a static permittivity of 13.2 to 17.8 by axis. Of two sites it is on the one that is lowest at a charge of −1, by 0.04 eV in PBEsol. Its other charges were started only there, and on another site its levels may differ.", "This Mg has no valence electron left to give once the defect's charge is −1, so at +1 the further holes are on the host's atoms. Only the nearest neighbours are listed, so longer bonds may be left out.", "The remaining notes are on the crystal's structure and ground state.", "The gap in r²SCAN is typically 20 to 30% too narrow, by our tests."], "caution": "Some of these results are doubtful; see the notes after them.", "values": {"host_band_gap_eV": 5.71, "stable_charges": [1, 0, -1], "further_charges_may_be_stable": true, "transition_levels": [{"charges": "+1/0", "above_valence_band_eV": 0.58, "below_conduction_band_eV": 5.13}, {"charges": "0/-1", "above_valence_band_eV": 0.71, "below_conduction_band_eV": 5.01}]}, "structure": {"cell": {"a": 7.946, "b": 11.087, "c": 11.449, "beta": 109.82}, "sites": [["La", "4e", 0.0246, 0.0943, 0.2922], ["La", "4e", 0.1667, 0.6256, 0.5737], ["La", "4e", 0.3369, 0.1262, 0.9173], ["La", "4e", 0.4721, 0.5811, 0.188], ["Al", "4e", 0.1503, 0.1937, 0.6229], ["Al", "4e", 0.2721, 0.6957, 0.8689], ["O", "4e", 0.0633, 0.7392, 0.8778], ["O", "4e", 0.0703, 0.0079, 0.8981], ["O", "4e", 0.1374, 0.2284, 0.4708], ["O", "4e", 0.2029, 0.0445, 0.6748], ["O", "4e", 0.2694, 0.7172, 0.2388], ["O", "4e", 0.281, 0.2156, 0.2471], ["O", "4e", 0.279, 0.5443, 0.8268], ["O", "4e", 0.4146, 0.7336, 0.0172], ["O", "4e", 0.4252, 0, 0.1064]], "relaxed_in": "r²SCAN", "starting_structure": "a calculated one from the Materials Project"}, "ground_state": {"method": "r²SCAN", "program": "our DFT code", "energy_above_hull_meV_per_atom": 12, "magnetic_order": "none"}, "notes_on_the_results": {"notes": ["VASP then ran HSE06 on three of the defect's structures and on the perfect cell, with the atoms held. Those are the states that were stable in r²SCAN or might become so, and the hybrid hasn't tested any other charge. The valence-band top is the perfect cell's highest level, moved by r²SCAN's step from its k-point to the true top, and the gap of 5.7 eV is HSE06's by our DFT code.", "As the Fermi level rises through the gap, the defect's charge goes from +1 to 0, then −1. (+1/0) lies 0.58 eV above the valence-band top and 5.13 eV below the conduction-band bottom. (0/−1) lies 0.71 eV above the valence-band top and 5.01 eV below the conduction-band bottom.", "Counting from the valence-band top, the study from r²SCAN's energies, in the same gap, has (0/−1) at 1.20 eV. That study's energy at a charge of 0 isn't plain r²SCAN's, whose self-interaction tends to spread a carrier. The trapped hole's energy is taken from its orbital, as calculated in the same structure without that carrier.", "At a charge of −1, it has 4 O at 1.93 Å, where Al had 4 O at 1.76 Å. At a charge of 0, with one unpaired electron and 71% of the atoms' spin on one O, it has 4 O at 1.89 to 1.96 Å, where Al had 4 O at 1.76 Å. At a charge of +1, it has 4 O at 1.85 to 1.97 Å, where Al had 4 O at 1.76 Å, and lies 0.3 Å off the site, and one O atom has moved 1.2 Å off its site, and two O have formed a bond of 1.54 Å.", "At a charge of +1, HSE06 leaves a force of 1.0 eV/Å, net of any in the perfect cell, on an atom, so that state might gain up to some tenths of an eV by relaxing. With self-interaction taken out, the study in r²SCAN traps a hole 1.20 eV from the valence-band top, at a charge of 0. Methods can differ by half an eV or more on such a carrier, even on one structure.", "Much of the conduction-band bottom lies on La, whose 4f levels r²SCAN misplaces, so the defect's levels are less sure than usual.", "No starting structure put a second hole into the first one's distortion, so a state with two may lie lower than any here, which would deepen its level or add one.", "The charge 0 is stable by only 0.07 eV, which is within this method's error, so it may not be stable at all. In the study in r²SCAN, the last hole at a charge of +1 is bound hardly more deeply, if at all, than one that traps itself in the perfect crystal, which gains 0.65 eV with its self-interaction avoided. So it may belong or pass to the host, and that charge may not be stable. HSE06 often makes so wide a gap too narrow, by a few tenths of an eV or, in the widest, by over 2 eV, so levels may lie further from one edge or both than is given, and one just inside the true gap may be missed."]}, "run_times": {"this_property": ["Our DFT code, r²SCAN single point (60 atoms, 12 k-points): 15 s on 16 vCPUs (AMD EPYC).", "Our DFT code, HSE06 single point with band energies (60 atoms, 6 k-points, bands at 1 k-point): 7.9 min on 32 vCPUs (AMD EPYC).", "Our DFT code, r²SCAN single point with band energies (60 atoms, 24 k-points, bands at 4 k-points): 22 s on 16 vCPUs (AMD EPYC).", "Our DFT code, r²SCAN DFPT Γ-point phonons, permittivity and Born charges with their ground state (60 atoms, 12 k-points, further k-points of its own for the field's response): 6.8 min on 16 vCPUs (AMD EPYC).", "pydefect, finite-size charge corrections, 21 runs: 2 to 8 s each on 4 vCPUs, summing to 68 s.", "Its runs, timed or not, include those on the perfect crystal, and the semilocal search for the defect's structures."]}}